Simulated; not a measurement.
{"formula": "CuV2Se4", "space_group": "Pm", "property": "magnetic moments under pressure", "method": {"name": "r²SCAN, from cells of slightly less and more volume with the shape and atoms relaxed, at 0 K", "program": "dft", "known_error": "In our tests of r²SCAN on three strongly magnetic metals, the net moment's fall with pressure was within 12% of the measured one in two of them, but three times too small in YFe₂, and in 29 crystals whose d ln m/d ln V was 1 or more, another meta-GGA found no magnetic order in half, and typically differed by a factor of two in the rest."}, "notes": ["The remaining notes are on the crystal's structure and ground state.", "Without a U, r²SCAN can turn an insulating sulfide or selenide with moments into a metal, as r²SCAN did GaV₄S₈ in our tests, though most such metals had no gap in HSE06 either.", "r²SCAN can give a metal moments that are too large, or that the real one lacks, and can choose the wrong order."], "structure": {"cell": {"a": 6.207, "b": 3.638, "c": 6.564, "beta": 107.48}, "sites": [["Cu", "1a", 0, 0, 0], ["V", "1a", 0.1895, 0, 0.4292], ["V", "1b", 0.6129, 0.5, 0.416], ["Se", "1a", 0.4081, 0, 0.1689], ["Se", "1a", 0.8851, 0, 0.6273], ["Se", "1b", 0.3989, 0.5, 0.6697], ["Se", "1b", 0.9069, 0.5, 0.1994]], "relaxed_in": "r²SCAN", "starting_structure": "a calculated one, made by putting other elements into a structure from the Materials Project or the Crystallography Open Database and relaxing it with the learned potential PET-OMat"}, "values": {"log_moment_slope_with_log_volume": 0.57, "hydrostatic_bulk_modulus_GPa": 62.2}, "ground_state": {"method": "r²SCAN", "program": "dft", "energy_above_hull_meV_per_atom": 50, "magnetic_order": "ferromagnetic"}, "notes_on_the_results": {"notes": ["With 2% less and more volume (steps of 0.02 in ln V), and the shape and atoms relaxed, in the same magnetic order, the pressure changes by +1.30 and −1.19 GPa, which is a bulk modulus of 62.2 GPa. Each 1% of volume changes a by 0.30%, b by 0.36% and c by 0.33%, and the angles too.", "The integral of the spin density's size, which is 0.68 μB per atom, changes by −1.20% when squeezed and by +1.08% when stretched, so d ln m/d ln V is 0.57. The net moment changes by −0.005 and +0.002 μB per formula unit."]}, "run_times": {"this_property": ["r²SCAN relaxation in a fixed cell, 9 runs (7 atoms, 616 k-points, spin-polarised): from 41 s (3 steps) to 3.0 min (5 steps) on 16 vCPUs, summing to 15 min."]}}